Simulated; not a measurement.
{"formula": "Cu3SeI", "space_group": "P1", "property": "relaxed structure and formation energy", "method": {"name": "r²SCAN+rVV10", "program": "dft", "known_error": "On layered crystals in our tests, it missed measured formation enthalpies by 0.08 eV per atom and volumes by 1.9% on average. Its competing phases and elements may have used any of our builds. Put on one zero, their energies agreed within 0.13 meV per atom in nine of ten, but about one magnetic run in fifty ended in another state."}, "notes": ["The values with spin–orbit coupling rest on a further run, with no atom moved. All the others leave it out.", "The hull is built from a list of measured and predicted phases of these elements, in the same method. Most of those were relaxed by a learned potential and then loosely by DFT, which in a few left the potential's cell as it was.", "In our tests the cohesive energies of 22 transition metals missed by 0.4 eV per atom on average, and a compound carries its elements' errors in proportion.", "A label such as Cu1 counts that element's sites, in the structure's order.", "The formation energy is relative to fcc Cu, trigonal Se and solid I₂.", "r²SCAN binds monovalent Cu in halides too weakly against divalent Cu and the metal, by 0.3 to 0.5 eV for each Cu atom in our tests against measurement. So it makes the real CuCl, CuBr and CuI unstable, and halides with less Cu too stable.", "r²SCAN+rVV10 puts Cu's and Ag's filled d levels too high, so such a compound's gap is typically 0.6 to 1.1 eV too narrow, and can close."], "caution": "Some of these results are doubtful; see the notes after them.", "structure": {"cell": {"a": 3.937, "b": 4.201, "c": 6.998, "alpha": 87.69, "beta": 88.51, "gamma": 62.25}, "sites": [["Cu", "1a", 0, 0, 0], ["Cu", "1a", 0.3026, 0.3734, 0.1124], ["Cu", "1a", 0.6917, 0.6291, 0.8557], ["Se", "1a", 0.6072, 0.748, 0.1908], ["I", "1a", 0.9034, 0.0806, 0.6376]], "relaxed_in": "r²SCAN+rVV10", "before_relaxation": {"source": "a calculated one from the Alexandria database", "space_group": "P1", "cell": {"a": 4.003, "b": 4.269, "c": 7.399, "alpha": 87.66, "beta": 88.45, "gamma": 62.69}, "sites": [["Cu", "1a", 0, 0, 0], ["Cu", "1a", 0.3014, 0.3759, 0.1079], ["Cu", "1a", 0.6924, 0.6303, 0.8644], ["Se", "1a", 0.5982, 0.7565, 0.1829], ["I", "1a", 0.8708, 0.0977, 0.6558]]}}, "values": {"formation_energy_eV_per_atom": -0.12, "energy_above_hull_meV_per_atom": 48, "cohesive_energy_eV_per_atom": 3.43, "band_gap_eV": 0.57, "gap_is_direct": true, "least_direct_gap_eV": 0.57, "density_g_per_cm3": 6.43, "volume_Å3_per_atom": 20.47, "magnetic_order": "none", "formation_energy_with_spin_orbit_eV_per_atom": -0.115, "band_gap_with_spin_orbit_eV": 0.57, "least_direct_gap_with_spin_orbit_eV": 0.57, "dimensions_of_bonding": 2, "is_polar": true, "nearest_neighbours_Å": {"Cu–Se": 2.37, "Cu–Cu": 2.43, "Cu–I": 2.56}, "neighbours": {"Cu1": "6 Cu at 2.43 to 2.63 Å, 2 Se at 2.51 and 2.57 Å and 1 I at 2.56 Å [1 more Se at 3.12 Å]", "Cu2": "3 Se (1 at 2.37, 1 at 2.47 and 1 at 2.50 Å) and 5 Cu at 2.43 to 2.82 Å", "Cu3": "1 Se at 2.40 Å, 5 Cu at 2.52 to 2.82 Å and 3 I (1 at 2.60, 1 at 2.79 and 1 at 3.18 Å)", "Se": "6 Cu at 2.37 to 2.57 Å", "I": "4 Cu (3 at 2.56 to 2.79 and 1 at 3.18 Å)"}, "lowest_mixture_of_other_formulas": [{"formula": "Cu3Se2", "space_group": "P-42_1m", "share_of_atoms": 0.5, "formation_energy_eV_per_atom": -0.182, "structure_is_from": "the Materials Project"}, {"formula": "Cu4I5", "space_group": "I-4", "share_of_atoms": 0.36, "formation_energy_eV_per_atom": -0.215, "structure_is_from": "OQMD"}, {"formula": "Cu", "share_of_atoms": 0.14}], "energy_above_that_mixture_meV_per_atom": 48}, "notes_on_the_results": {"notes": ["DFT reaches this structure both by itself and after a learned potential has taken the relaxation's first steps. No distortion of lower symmetry was looked for, except any that an order of spins or orbitals brings, so the crystal may be unstable against one.", "With a gap as narrow as this crystal's, r²SCAN+rVV10 can put the wrong valley lowest, as it does in Ge.", "Through its 2 Se and 1 I, Cu1 shares edges with 3 Cu, and corners with 7 Cu (Cu–I/Se–Cu 58 to 134°). Through its 3 Se, Cu2 shares an edge with 1 Cu, and corners with 13 Cu (Cu–Se–Cu 62 to 134°). Through its 1 Se and 3 I, Cu3 shares edges with 2 Cu, and corners with 10 Cu (Cu–I/Se–Cu 58 to 102°).", "The strongest bonds, judged by their lengths, form layers, and the shortest contact between those is Se–I at 3.89 Å.", "Another structure of this formula, one from Alexandria in space group Cm, is level with the crystal, and has nearly the same volume.", "No moments survive from a start with parallel spins.", "The band gap is direct, at Γ."]}, "run_times": {"relaxation_and_ground_state": ["The learned potential PET-MAD, first guess at the structure, which DFT may not use (5 atoms): 8 s on 4 vCPUs (AMD EPYC).", "r²SCAN+rVV10 single point, 3 runs (5 atoms): from 17 s (120 k-points) to 32 s (96 k-points, spin-polarised) on 4 vCPUs (Intel Xeon), summing to 78 s.", "r²SCAN+rVV10 single point, 2 runs (5 atoms, 480 k-points): 6 to 16 s each on 16 vCPUs.", "r²SCAN+rVV10 relaxation, 3 runs (5 atoms): from 11 s (96 k-points, 6 steps) to 24 s (168 k-points, 10 steps) on 16 vCPUs, summing to 46 s.", "r²SCAN+rVV10 single point with band energies (5 atoms, 224 k-points, bands at 621 k-points): 22 s on 16 vCPUs (Intel Xeon).", "r²SCAN+rVV10 single point with band energies (5 atoms, 224 k-points, bands at 23 k-points): 29 s on 4 vCPUs (Intel Xeon).", "r²SCAN+rVV10+SOC single point with band energies (5 atoms, 120 k-points, bands at 11 k-points): 19 s on 16 vCPUs (Intel Xeon).", "Together these used 37 vCPU-minutes."]}}